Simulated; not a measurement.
{"formula": "BaAg2SnTe3Se", "space_group": "P1", "property": "second-order optical susceptibility", "method": {"name": "r²SCAN perturbation theory to third order, for the electrons at low frequency with the ions held, on the structure from r²SCAN+rVV10", "program": "The DFT code, with our own scripts for the figures over directions", "known_error": "The error of these figures isn't known, since our tests against measurement counted no such run."}, "notes": ["The response has local fields but no excitons, and keeps r²SCAN's own gap, which is about 0.3 eV on its k-mesh, though a mesh can miss the band edges.", "Where a cation has a lone pair, as Pb, Bi and Sn can, r²SCAN can greatly overstate the polar distortion, as it did in PbTiO₃ and Sn₂P₂S₆.", "The values leave out spin–orbit coupling.", "The remaining notes are on the crystal's structure and ground state.", "r²SCAN+rVV10 puts Cu's and Ag's filled d levels too high, so such a compound's gap is typically 0.6 to 1.1 eV too narrow, and can close."], "caution": "Some of these results are doubtful; see the notes after them.", "structure": {"cell": {"a": 6.913, "b": 6.9, "c": 6.987, "alpha": 109.08, "beta": 115.9, "gamma": 102.51}, "sites": [["Ag", "1a", 0, 0, 0], ["Ag", "1a", 0.3768, 0.4158, 0.1493], ["Ba", "1a", 0.1834, 0.7509, 0.5073], ["Sn", "1a", 0.7131, 0.2148, 0.5096], ["Te", "1a", 0.1007, 0.5967, 0.916], ["Te", "1a", 0.3176, 0.267, 0.4892], ["Te", "1a", 0.6687, 0.2114, 0.0964], ["Se", "1a", 0.7298, 0.8581, 0.5378]], "relaxed_in": "r²SCAN+rVV10", "starting_structure": "a calculated one from the Open Quantum Materials Database"}, "values": {"powder_d_pm_per_V": null, "largest_d_with_pump_and_harmonic_polarised_alike_pm_per_V": null}, "ground_state": {"method": "r²SCAN+rVV10", "program": "dft", "energy_above_hull_meV_per_atom": 40, "magnetic_order": "none"}, "notes_on_the_results": {"notes": ["This run failed a check, so its figures are only in these notes, as calculated, and aren't given as values. In r²SCAN+rVV10 the gap is only 0.23 eV, under our limit of 0.3 eV, below which a response of third order may be far off. In r²SCAN+rVV10 the least direct gap is only 0.23 eV, under our limit of 0.7 eV, below which a response of third order depends strongly on the gap, and may not be converged.", "d = χ⁽²⁾/2 in pm/V, with x along a and y in the plane of a and b: d₁₁ = −632, d₃₃ = +378, d₂₂ = −289, d₃₂ = +250, d₁₃ = −232, d₃₁ = +150, d₁₂ = −105, d₂₃ = −58.0, d₁₆ = −23.5, d₁₄ = −8.36, and symmetry gives the rest.", "Kurtz and Perry's root mean square over orientations, as for a powder, is 483 pm/V. With the pump and its harmonic polarised alike, d reaches 783 pm/V, at θ = 55° from z and φ = −174° from x.", "The electrons' refractive index at low frequency is 2.828 for light polarised at θ = 87° from z and φ = 46° from x; 2.959 at θ = 38° from z and φ = 139° from x; 3.203 at θ = 52° from z and φ = −46° from x (x lies along a, and z is normal to a and b). Miller's ratio, the powder's d over the cube of the mean susceptibility of 8.00, is 0.942 pm/V. The run bounds its own numerical error at 0.84 pm/V in an entry of d.", "The remaining notes are on the crystal's structure and ground state.", "The crystal's relaxation moved far from the starting structure."]}, "run_times": {"this_property": ["r²SCAN DFPT Raman tensors and χ⁽²⁾ with their ground state (8 atoms, 4×4×4 k-mesh, 7×7×7 k-mesh for the density and further k-points of its own for the field's response): 50 min on 16 vCPUs (Intel Xeon)."]}}